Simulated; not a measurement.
{"formula": "MnPO4·H2O", "space_group": "C2/c", "property": "surface energy and band edges", "of": {"face": "(0 0 1)", "termination": "half a plane of Mn, with O at 0.66 Å beneath it as cut"}, "method": {"name": "r²SCAN+U (U = 1.7 eV on Mn) on a slab, with HSE06 for the band edges that are marked so", "program": "dft", "known_error": "Magnets with a gap are untested, and on ten faces of other crystals ionisation energies were on average 0.8 eV too low in r²SCAN and 0.4 eV off in HSE06, and up to 1.7 and 1.1 too low. No slab in those tests had a U."}, "notes": ["The slab was started in the crystal's magnetic order, and no other was tried at the face.", "The band edges are the crystal's own, and leave out the face's states in the gap.", "The moments are sizes, for each element's outermost atoms, however deep those lie. Each is within a sphere whose radius is about 0.4 of its atom's shortest bond, so a change in that bond at the face changes the value by that alone.", "The cut leaves half of one plane on each side, and a face that ends in a whole plane can have very different values.", "The cut breaks 11.5 Mn–O (1.90 to 2.30 Å) bonds per nm², for the two new faces together.", "The slab is bare and stoichiometric. A learned potential (PET-OMat) chose its cut and starting positions, from which r²SCAN+U relaxed it, with its middle held. A reconstruction may have been missed.", "The remaining notes are on the crystal's structure and ground state.", "In our tests on oxides, the gap in r²SCAN with a U missed measured ones by 0.5 eV on average, and was about as often too wide as too narrow.", "r²SCAN+U can choose the wrong magnetic order, or give one to a crystal that really has none."], "caution": "Some of these results are doubtful; see the notes after them.", "values": {"surface_energy_J_per_m2": 0.74, "ionisation_energy_eV": 7.49, "electron_affinity_eV": 5.31, "ionisation_energy_hse06_eV": 8.47, "electron_affinity_hse06_eV": 4.64, "gap_at_face_eV": 1.66, "filled_surface_states_above_valence_top_eV": 0.31, "empty_surface_states_below_conduction_bottom_eV": 0.21, "tensile_surface_stress_averaged_over_directions_N_per_m": -0.6, "outer_atoms_move_out_from_slab_middle_A": {"Mn": -1.19}, "moment_within_spheres_of_topmost_atoms_μB": {"Mn": 3.2}, "their_moment_within_spheres_in_the_crystal_μB": {"Mn": 3.34}}, "structure": {"cell": {"a": 6.864, "b": 7.574, "c": 7.396, "beta": 112.02}, "sites": [["Mn", "4c", 0.25, 0.25, 0], ["H", "8f", 0.088, 0.0238, 0.7033], ["P", "4e", 0, 0.4226, 0.25], ["O", "4e", 0, 0.8999, 0.25], ["O", "8f", 0.0368, 0.306, 0.0969], ["O", "8f", 0.1971, 0.461, 0.8452]], "relaxed_in": "r²SCAN+U (U = 1.7 eV on Mn)", "starting_structure": "a measured one from the Crystallography Open Database", "slab": {"atoms": 108, "thickness_A": 20.6, "surface_cell": {"a": 6.86, "b": 7.57, "gamma": 90.0}}}, "ground_state": {"method": "r²SCAN+U", "program": "dft", "energy_above_hull_meV_per_atom": 0, "magnetic_order": "antiferromagnetic"}, "notes_on_the_results": {"notes": ["Relaxing forms new H–O bonds of 1.00 Å.", "It moves H atoms by up to 1.5 Å, so the values are of a face that has rearranged, and may no longer end as it was cut.", "In HSE06 the crystal and the slab may have their open shells in different states, so its band edges are less sure.", "In the slab's middle, the orbitals that have a U started from the crystal's own filling. Near its faces they went on from a thinner slab's, which had started from that too. The free atoms were slightly shaken. Some or all of the outer Mn ions ended in another filling than the crystal's. The outer ions' other fillings weren't searched, and one may lie lower."]}, "run_times": {"this_property": ["The learned potential PET-OMat, first guess at the structure, which DFT may not use (36 atoms): 16 s on 4 vCPUs (AMD EPYC).", "The learned potential PET-OMat, screening and relaxations of candidate slabs, 6 runs: from 17 s (at most 96 atoms) to 17 min (at most 200 atoms, 9 faces) on 16 vCPUs, summing to 40 min.", "r²SCAN+U relaxation in a fixed cell, 9 runs (spin-polarised): from 33 s (36 atoms, 28 k-points, 6 steps) to 4.1 min (180 atoms, 4 k-points, cell with vacuum, 8 steps) on 16 vCPUs (AMD EPYC), summing to 20 min.", "r²SCAN+U single point, 12 runs (spin-polarised): from 11 s (36 atoms, 36 k-points) to 2.2 min (180 atoms, 4 k-points, cell with vacuum) on 16 vCPUs, summing to 11 min.", "r²SCAN+U single point with band energies, 4 runs (spin-polarised): from 10 s (36 atoms, 3×3×3 k-mesh, bands at 1 k-point) to 5.3 min (180 atoms, 4 k-points, bands at 14 k-points, cell with vacuum) on 16 vCPUs (AMD EPYC), summing to 11 min.", "HSE06 single point with band energies (36 atoms, 3×3×3 k-mesh, bands at 2 k-points, spin-polarised): 44 s on 16 vCPUs (AMD EPYC).", "HSE06 single point (108 atoms, 4 k-points, spin-polarised, cell with vacuum): 2.1 h on 32 vCPUs (AMD EPYC).", "HSE06 single point, 2 runs (72 atoms, 4 k-points, spin-polarised, cell with vacuum): 44 to 47 min each on 16 vCPUs (AMD EPYC).", "Together these used 115 vCPU-hours.", "These runs were for 3 cuts of its faces together."]}}